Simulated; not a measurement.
{"formula": "Ga8BiAs7", "space_group": "F-43m", "property": "surface energy and band edges", "of": {"face": "(3 1 1)", "terminations": ["half a plane of Ga, with BiAs3 at 1.19 Å beneath it as cut", "half a plane of Ga, with 3 Ga at 0.15 Å beneath it as cut"]}, "method": {"name": "r²SCAN on a slab", "program": "dft"}, "notes": ["The cut leaves half of one plane on each side, and a face that ends in a whole plane can have very different values.", "The cut breaks 8.7 Ga–As (2.45 to 2.49 Å) and 2.3 Ga–Bi (2.61 Å) bonds per nm², for the two new faces together.", "The slab's two sides differ, so its energy and stress are their means, and any pair of numbers is in the order of the terminations.", "The slab is bare and stoichiometric. A learned potential (PET-OMat) chose its cut.", "The values leave out spin–orbit coupling.", "The remaining notes are on the crystal's structure and ground state.", "Without spin–orbit coupling, the gap in r²SCAN of a compound of Pb, Bi or Po can be far wider than the real one, as it is in PbTe and Bi₂Te₃.", "With spin–orbit coupling a gap in r²SCAN is usually too narrow, so it needn't be nearer the real one than the gap without."], "caution": "Some of these results are doubtful; see the notes after them.", "values": {"mean_surface_energy_J_per_m2": null, "ionisation_energy_eV": null, "electron_affinity_eV": null}, "structure": {"cell": {"a": 11.507}, "sites": [["Ga", "16e", 0.1312, 0.1312, 0.1312], ["Ga", "16e", 0.6246, 0.6246, 0.6246], ["Bi", "4a", 0, 0, 0], ["As", "4b", 0.5, 0.5, 0.5], ["As", "24g", 0.0001, 0.25, 0.25]], "relaxed_in": "r²SCAN", "starting_structure": "an ordered model of a disordered alloy, made by putting other elements into a structure from the Materials Project or the Crystallography Open Database and relaxing it with the learned potential PET-OMat", "slab": {"atoms": 160, "thickness_A": 17.3, "surface_cell": {"a": 14.09, "b": 16.27, "gamma": 73.2}}}, "ground_state": {"method": "r²SCAN", "program": "dft", "energy_above_hull_meV_per_atom": 37, "magnetic_order": "none"}, "notes_on_the_results": {"notes": ["As cut, the slab seems to have an electric field inside, from a polar cut or from charge that passes between its sides, and it wasn't relaxed. Another termination of this face needn't have one. Such a field tilts a slab's levels, and makes its energy depend on its thickness. So its figures are unreliable, and none is given as a value."], "on_the_method": {"known_error": "None applies, since it gives no value."}}, "run_times": {"this_property": ["The learned potential PET-OMat, first guess at the structure, which DFT may not use (16 atoms): 13 s on 4 vCPUs (AMD EPYC).", "The learned potential PET-OMat, screening and relaxations of candidate slabs, 5 runs (at most 128 atoms): from 93 s (1 face) to 4.1 min (7 faces) on 16 vCPUs (AMD EPYC), summing to 12 min.", "r²SCAN single point, 35 runs: from 17 s (48 atoms, 4 k-points, cell with vacuum) to 8.8 min (96 atoms, 28 k-points, cell with vacuum) on 16 vCPUs (AMD EPYC), summing to 95 min.", "r²SCAN single point, 4 runs: from 47 s (16 atoms, 108 k-points) to 86 s (32 atoms, 40 k-points) on 4 vCPUs (AMD EPYC), summing to 4.0 min.", "r²SCAN single point, 3 runs (160 atoms, cell with vacuum): from 13 min (16 k-points) to 21 min (20 k-points) on 32 vCPUs (Intel Xeon), summing to 47 min.", "r²SCAN relaxation in a fixed cell, 6 runs (cell with vacuum): from 51 s (48 atoms, 6 k-points, 4 steps) to 9.3 min (160 atoms, 4 k-points, 9 steps) on 16 vCPUs (AMD EPYC), summing to 23 min.", "r²SCAN relaxation in a fixed cell (160 atoms, 12 k-points, cell with vacuum, 2 steps): 8.2 min on 32 vCPUs (AMD EPYC).", "r²SCAN single point with band energies, 2 runs (cell with vacuum): 3.1 min (80 atoms, 12 k-points, bands at 14 k-points) and 6.9 min (96 atoms, 8 k-points, bands at 17 k-points) on 16 vCPUs (AMD EPYC).", "r²SCAN single point with band energies (16 atoms, 4×4×4 k-mesh, bands at 1 k-point): 13 s on 4 vCPUs (AMD EPYC).", "r²SCAN single point with band energies (160 atoms, 20 k-points, bands at 14 k-points, cell with vacuum): 26 min on 32 vCPUs (Intel Xeon).", "HSE06 single point (16 atoms, 4×4×4 k-mesh): 36 s on 16 vCPUs (AMD EPYC).", "HSE06 single point with band energies (16 atoms, 4×4×4 k-mesh, bands at 2 k-points): 73 s on 16 vCPUs (AMD EPYC).", "HSE06 single point, 2 runs (cell with vacuum): 44 min (48 atoms, 4 k-points) and 89 min (64 atoms, 2 k-points) on 16 vCPUs (AMD EPYC).", "Together these used 117 vCPU-hours.", "These runs were for 10 cuts of its faces together."]}}